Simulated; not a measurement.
{"formula": "Ba2CeBr8", "space_group": "C2/m", "property": "band gap", "method": {"name": "HSE06, without phonons or spin–orbit coupling, but for the values that name the coupling", "program": "dft", "known_error": "In our three tests on gaps that end in an empty f level, HSE06 without spin–orbit coupling lay 0 to 1.1 eV above the measured optical gap."}, "notes": ["Coordinates of k are in the reciprocal axes of the conventional cell.", "The remaining notes are on the crystal's structure and ground state.", "r²SCAN leaves the 4f electron of trivalent Ce at the Fermi level, which can make an insulator a metal. A partly filled 4f shell has several states in r²SCAN, and a calculation can end in one that is up to 0.1 eV per atom above the lowest."], "caution": "The crystal's structure or ground state is in some doubt; see the notes after the results.", "structure": {"cell": {"a": 16.054, "b": 6.826, "c": 7.962, "beta": 95.23}, "sites": [["Ba", "4i", 0.1416, 0, 0.5598], ["Ce", "2a", 0, 0, 0], ["Br", "4i", 0.1713, 0, 0.9711], ["Br", "4i", 0.3141, 0, 0.4128], ["Br", "8j", 0.0192, 0.2568, 0.2719]], "relaxed_in": "r²SCAN+rVV10", "starting_structure": "a calculated one from the Alexandria database"}, "values": {"band_gap_eV": 2.07, "gap_type": "indirect", "valence_top_at": "zone-boundary point k = (1, 0, 0)", "conduction_bottom_at": "zone-boundary point k = (0.5, 0.5, 0)", "least_direct_gap_eV": 2.19, "least_direct_gap_at": "zone-boundary point k = (1, 0, 0)", "band_gap_with_spin_orbit_eV": 2.0}, "ground_state": {"method": "r²SCAN+rVV10", "program": "dft", "energy_above_hull_meV_per_atom": 108, "band_gap_eV": 1.04, "magnetic_order": "none"}, "notes_on_the_results": {"notes": ["The gap with spin–orbit coupling is HSE06's, less the 0.07 eV that the coupling takes from the gap in r²SCAN on this structure.", "The remaining notes are on the crystal's structure and ground state.", "Its Ce comes out tetravalent, with no moment, which is doubtful in a compound without N, O, F or Cl: in our tests Ce was trivalent in all 30 such compounds that had a gap and a measured structure, though most of their formulas ask for that. So the real crystal, if it exists, may have moments on Ce, and then a narrower gap or none, whatever the method's usual error."]}, "run_times": {"this_property": ["HSE06 single point with band energies (11 atoms, 36 k-points, bands at 3 k-points): 3.7 min on 16 vCPUs (Intel Xeon).", "r²SCAN single point, 2 runs (11 atoms): 15 s (100 k-points) and 19 s (30 k-points) on 4 vCPUs (Intel Xeon).", "r²SCAN single point with band energies (11 atoms, 30 k-points, bands at 64 k-points): 11 s on 16 vCPUs (Intel Xeon).", "r²SCAN single point with band energies (11 atoms, 30 k-points, bands at 12 k-points): 25 s on 4 vCPUs (Intel Xeon).", "r²SCAN+SOC single point with band energies (11 atoms, 30 k-points, with a search for the band edges over many further k-points): 21 s on 16 vCPUs (Intel Xeon).", "Together these used 72 vCPU-minutes.", "Of these, the runs added for a study of the band edges with spin–orbit coupling (methods run: r²SCAN, r²SCAN+SOC) used 12 vCPU-minutes.", "A calculation may also rest on runs that weren't added for it."]}}